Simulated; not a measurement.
{"formula": "YBi2O4Br", "space_group": "P4/mmm", "property": "Seebeck coefficient against doping and temperature", "of": {"carriers": "holes"}, "method": {"name": "Boltzmann equation at a constant relaxation time, on HSE06's bands with spin–orbit coupling, as our own script fitted them to its levels and r²SCAN's", "program": "The DFT code and BoltzTraP2 26.3.1", "known_error": "In our only tests with gaps over 1 eV in r²SCAN, on three oxides and TiCoSb, whose gaps reach 2.2 eV, it fell short of all 14 measured coefficients, typically by a third. Our checks add no k-points between the lines that a note describes, so a value can occasionally be off by several times what they show, above all where many bands cross near an edge, as in a supercell."}, "notes": ["Each mass is that of one parabolic band with as many holes and the same conductivity or Seebeck coefficient.", "The values without an axis are for grains of all orientations side by side.", "While one sign of carrier conducts, the coefficient depends on how the relaxation time changes with energy, and not on its length. The second set of values has scattering in proportion to the density of states, which in doped crystals missed measurements by more, nearly always falling short, and sometimes had the wrong sign.", "Doping only moves the Fermi level in the static crystal's bands, which is crude at 10²¹ per cm³. Phonon drag and polarons are left out, and whether the crystal can be so doped or so heated isn't calculated.", "The remaining notes are on the crystal's structure and ground state.", "The gap in r²SCAN is typically 20 to 30% too narrow, by our tests.", "With spin–orbit coupling a gap in r²SCAN is usually too narrow, so it needn't be nearer the real one than the gap without."], "values": {"net_doping_per_cm3": [1e+18, 1e+19, 1e+20, 1e+21], "seebeck_coefficient_microvolt_per_K": {"300 K": [557, 360, 177, 66], "600 K": [664, 467, 275, 122], "900 K": [728, 530, 335, 159]}, "seebeck_coefficient_with_scattering_by_density_of_states_microvolt_per_K": {"300 K": [504, 308, 127, 13], "600 K": [593, 396, 204, 57], "900 K": [654, 456, 261, 100]}, "seebeck_coefficient_by_axis_microvolt_per_K": {"a": {"300 K": [554, 357, 173, 66], "600 K": [662, 464, 273, 126], "900 K": [731, 533, 338, 166]}, "c": {"300 K": [564, 367, 184, 65], "600 K": [669, 471, 278, 116], "900 K": [724, 526, 330, 148]}}, "conductivity_over_relaxation_time_1e18_per_ohm_m_s": {"300 K": [0.031, 0.31, 3.0, 26], "600 K": [0.028, 0.28, 2.8, 25], "900 K": [0.026, 0.26, 2.5, 23]}, "conductivity_over_relaxation_time_by_axis_1e18_per_ohm_m_s": {"a": {"300 K": [0.03, 0.3, 2.9, 23], "600 K": [0.027, 0.27, 2.6, 23], "900 K": [0.024, 0.24, 2.4, 22]}, "c": {"300 K": [0.033, 0.33, 3.3, 30], "600 K": [0.031, 0.31, 3.1, 28], "900 K": [0.028, 0.28, 2.8, 25]}}, "fermi_level_below_the_valence_band_top_eV": {"300 K": [-0.1, -0.04, 0.03, 0.18], "600 K": [-0.27, -0.15, -0.02, 0.16], "900 K": [-0.46, -0.28, -0.09, 0.13]}, "conductivity_mass_in_electron_masses": {"300 K": [0.91, 0.91, 0.93, 1.1], "600 K": [1.0, 1.0, 1.0, 1.1], "900 K": [1.1, 1.1, 1.1, 1.2]}, "seebeck_mass_in_electron_masses": {"300 K": [1.6, 1.6, 1.7, 2.2], "600 K": [1.9, 1.9, 1.9, 2.3], "900 K": [2.1, 2.1, 2.1, 2.2]}, "highest_power_factor_over_relaxation_time_1e10_W_per_m_K2_s": {"300 K": 11, "600 K": 37, "900 K": 58}, "doping_at_that_power_factor_per_cm3": {"300 K": 1e+21, "600 K": 1e+21, "900 K": 1e+21}, "seebeck_coefficient_at_that_power_factor_microvolt_per_K": {"300 K": 66, "600 K": 122, "900 K": 159}, "with_a_coefficient_of_at_least_100_microvolt_per_K": {"highest_power_factor_over_relaxation_time_1e10_W_per_m_K2_s": {"300 K": 10}, "doping_at_that_power_factor_per_cm3": {"300 K": 3e+20}, "seebeck_coefficient_at_that_power_factor_microvolt_per_K": {"300 K": 110}}, "gap_of_these_bands_eV": 2.06}, "structure": {"cell": {"a": 3.879, "c": 9.26}, "sites": [["Y", "1a", 0, 0, 0], ["Bi", "2h", 0.5, 0.5, 0.2679], ["O", "4i", 0, 0.5, 0.1488], ["Br", "1b", 0, 0, 0.5]], "relaxed_in": "r²SCAN", "starting_structure": "a measured one from the Crystallography Open Database"}, "ground_state": {"method": "r²SCAN", "program": "dft", "energy_above_hull_meV_per_atom": 0, "magnetic_order": "none"}, "notes_on_the_results": {"notes": ["The bands are r²SCAN's, corrected by a fit to HSE06's own levels at 56 k-points. Near the edges the fit misses a point that is left out of it by about 3 meV, on average.", "The bands have a gap of 2.06 eV, against a gap of 1.59 eV in r²SCAN with spin–orbit coupling.", "Within 0.3 eV of their top, the valence bands have maxima at R (2 valleys). Valleys with a barrier of under 15 meV between them count as one. Where two bands cross, the interpolation can make the crossing look like a valley.", "The sums count the calculated bands' states within 1.2 eV of the band edges, with BoltzTraP2's limit on the Fermi function's argument (fd._FD_XMAX) set to 60. For the second set, our script finds the mean squared velocity at each energy in bins of 0.005 meV, on up to eight randomly shifted k-meshes.", "BoltzTraP2 interpolated the bands from 689 k-points that symmetry leaves distinct, and misses further points near the edges by about 1 meV. The crystal's lattice planes lie up to 9.3 Å apart, so each k-point near a band edge was put on a line of 16 across the zone, at right angles to those planes. As a check, the sums were repeated with lines of half as many, and with a Fourier series that is smoother from one line to the next, each time with other random shifts. That changes the given tables of Seebeck coefficients and conductivities by 1% or less, with a coefficient's size taken as at least 86 μV/K and at most 500.", "The highest power factor is sought among the dopings of 10¹⁷ to 10²¹ per cm³ that give the coefficient the carriers' own sign, and leave the Fermi level within 0.5 eV of the gap. At 300, 600 and 900 K it is still rising at one of those limits. At 300 K its coefficient is under 100 μV/K in size, so the carriers' own conduction of heat would leave a poor thermoelectric."]}, "run_times": {"this_property": ["r²SCAN+SOC single point with band energies, 3 runs (8 atoms, 72 k-points): from 8 s (bands at 47 k-points) to 15 s (bands at 113 k-points) on 16 vCPUs (AMD EPYC), summing to 32 s.", "r²SCAN+SOC single point with band energies, 2 runs (8 atoms, 72 k-points, bands at 10 k-points): 15 to 16 s each on 4 vCPUs (AMD EPYC).", "Gaussian-process model of a hybrid's correction to the bands, 3 runs: 1 to 2 s each on 4 vCPUs (AMD EPYC), summing to 4 s.", "HSE06+SOC single point with band energies, 2 runs (8 atoms, 36 k-points, light settings): 40 s (bands at 20 k-points) and 47 s (bands at 26 k-points) on 16 vCPUs (AMD EPYC).", "r²SCAN+SOC single point with band energies, 3 runs (8 atoms, 72 k-points, bands at 175 k-points): 34 to 44 s each on 16 vCPUs (Intel Xeon), summing to 1.9 min.", "BoltzTraP2, band interpolation and Boltzmann transport, 3 runs (8 atoms, 4 bands): from 12 s to 14 s (both of those: 689 irreducible k-points) on 4 vCPUs (AMD EPYC), summing to 39 s.", "BoltzTraP2, band interpolation and search for valleys (8 atoms, 4 bands, 170 irreducible k-points): 5 s on 4 vCPUs (AMD EPYC).", "Together these used 67 vCPU-minutes."]}}